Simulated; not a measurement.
{"title": "A matched pair for the selective deposition of Mo: Mo(cht)(CO)₃, with no inhibitor, on Mo(110) and on TiO₂", "precursor": "Mo(cht)(CO)₃ [tricarbonyl(cycloheptatriene)molybdenum]", "co-reactant": "H₂ [hydrogen]", "series": ["Selective deposition: each precursor, with no inhibitor, on two surfaces. The first is bare Mo(110), and the second is amorphous TiO₂ with 4.1 OH per nm²", "Selective deposition: Mo(cht)(CO)₃ [tricarbonyl(cycloheptatriene)molybdenum], with no inhibitor, on two surfaces. The first is bare Mo(110), and the second is each member in turn"], "method": "Plane-wave PAW DFT, on periodic slabs. Learned potentials quenched any glass and proposed the poses and paths, and r²SCAN+rVV10 refined the lowest, so it gives the structures, bond lengths and charges. The other functionals' energies are single points on those structures, with hybrids only where the slab has a gap. A lower pose or path may exist, and only a few sorts of first reaction were searched.", "known_errors": "Such calculations failed our test of whether they predict a measured selectivity. A kinetic rule, which we fixed beforehand, turned their energies into a call of growth on one surface, on the other, or with no selectivity. It was right for 22 of 50 published cases (44%), where always saying “no selectivity” is right for 25. Of the 25 selective cases it got 6 and had 3 backwards, and it called 9 of the other 25 selective. Where all the functionals agreed it was right for 19 of 38. On 24 further cases it got 11, as does that same guess. This tests the slabs, the energies and that rule together, and says nothing of any one energy's accuracy. The simpler comparisons of rates that are given here weren't tested themselves, and neither they nor the methods' agreement should be read as a forecast of whether or where a film grows. Each surface is one small, ideal patch, which is taken to stay as it is. A rate is that of the most reactive site that was found, however scarce, so a face with few such sites can seem as reactive as one with many. Steps, grain boundaries, dirt, later reactions, the precursor's decomposition in the gas and the growth of nuclei are left out, so a ratio of first steps' rates isn't a film's selectivity. This method's transition states missed our check against measurements: r²SCAN+rVV10 put 18 of 19, mostly of small molecules on silicon and metals, lower against the gas than experiments do, and was off by 0.38 eV on average (76% of their mean size, or 3.7 decades in a rate at 250 °C), and rev-vdW-DF2 by 0.30 eV (59%). A second check judged r²SCAN+rVV10's mean errors by pass marks that we fixed beforehand. Its measurements are mostly of small molecules, and its desorptions mostly of weakly bound ones, near 200 K. The 55 free-energy barriers to desorption from metals were 22% off, mostly too high, which passes, but is no better than guessing one value for all (rev-vdW-DF2 was 30% off, mostly too low, and misses). Without Au and Ag r²SCAN+rVV10's error is 32%, which would miss. The 31 on bare oxides and graphite were 18% off, which passes (rev-vdW-DF2 was 29% off, and misses). The 20 prefactors of desorption were 1.5 decades off, mostly too high, which only just passes, but is no better than guessing one value for all. The 16 free-energy barriers to a first reaction on metals were 26% off, mostly too low, which misses (rev-vdW-DF2 was 26% off, mostly too low, and misses). The 14 free-energy barriers to a layer's decomposition on metals were 51% off, mostly too high, which misses, and is no better than guessing one value for all (rev-vdW-DF2 was 50% off, and misses). The worst was four times too high, in a perfect layer that left its fragments no free site, and 3 more layers gave no value. The 10 chances that a precursor reacts at a collision were 4.2 decades off, too high in 8, which misses, and is no better than guessing one value for all (rev-vdW-DF2 was 4.0 decades off, too high in 8, and misses). About half of those references are our estimates from the dose that saturates a face, whereas the calculation is for its best site. The 12 chances that H₂ or CH₄ reacts at a collision with a metal were 1.6 decades off, too high in 12, which passes (rev-vdW-DF2 was 1.0 decades off, too high in 10, and passes). The 43 full layers' densities were 27% off, which misses. On metals the outcome was right for 42 of 43 molecules that react on heating, and 18 of 27 that leave whole, which misses. Another 5 of its slowest cases hadn't ended. No rate was checked for a precursor of Mo, Ru or Hf, on a native oxide, or for any precursor on a layer.", "definitions": "Energies are electronic ones, in eV, with no zero-point term. A binding energy, a top and a reaction energy count from the surface and the molecule apart, and are negative where they lie lower. A reaction's top is its highest saddle, or what stands in for one, and its products may lie higher still. Its barrier is that top above the whole molecule's bound state, as it's given. No barrier was searched between that state and the gas or a path's start, so the desorption barrier is taken as the binding's size. A reaction's values are those of the site where its path was followed, and its product may lie lower at another. A table of the fastest reaction's rates takes each method's own fastest at each temperature. A star marks what is bound to the surface, and ·H a molecule or ligand that has taken up a hydrogen.", "rates": {"about": "Rates are by transition-state theory, from each named method's energies on r²SCAN+rVV10's structures, with a value for each temperature. The spread is the range of the methods' logarithms. rev-vdW-DF2 and optB88-vdW are close kin, so their agreement shows little. Gases are ideal, with their translation, rigid rotation, symmetry number and spin. Calculated vibrations are r²SCAN+rVV10's harmonic ones, of the whole molecule and of the surface's light atoms that it engages. A small imaginary one counts as real, and any under 50 cm⁻¹ is raised to that. Estimated vibrations come from a rule of ours, which turns a gas's rigid motions into soft vibrations and is fitted to calculated ones, so their prefactors are only typical ones. On 919 calculated states, most of them outside that fit, it misses the free energy's thermal part by 12% on average (about 13-fold in a rate at 280 °C), and by far more with bulky ligands, so it's shifted to match a like calculated state where there is one. Where H₂ meets a precursor's fragment, the estimate for a top or an added product is instead the median of the like calculated ones, which misses those by 7% on average. Every site is taken to cover 0.2 nm², to match the calculated one, to ignore its neighbours and to trap each molecule that strikes it while it's empty. Desorption follows from that by detailed balance. “At once” marks a constant over kT/h, about 10¹³ s⁻¹, where this theory fails and no spread is given. A reaction's rate is how fast an unreacted site is converted for good, if that were its only reaction. A product can fall back until its by-product leaves, or until a further step uses it up, which is assumed to take a second. Only the time that a site spends unreacted is counted, so a rate can exceed that step's. An H atom that splits off an arriving molecule on a metal is assumed not to return. The rate includes the wait for a molecule, so it can't exceed the collisions, and methods that all reach that limit may still differ on the barrier. Tunnelling, other conformers and a weakly bound molecule's free gliding are left out, so the spread isn't the whole error. These are single steps on an ideal face, and not rates of growth.", "celsius": [150, 250, 350], "pressures_Pa": {"precursor": 10, "co-reactant": 100}}, "surfaces": {"Mo(110)": {"is": "bare Mo(110)", "work_function_eV": {"r²SCAN+rVV10": 4.74}}, "TiO₂": {"is": "amorphous TiO₂ with 4.1 OH per nm²", "note": "This is one patch of 1.5 nm² of one glass, whose sites differ from each other and from other patches'. It has a hollow about 5 Å deep. In r²SCAN+rVV10 its three water molecules gain 1.35, 1.05 and 0.44 eV in turn, so the last is too weakly bound to stay even in moist air, and the second would probably desorb in a hot, dry reactor.", "slab's_band_edges_from_the_vacuum_eV": {"r²SCAN+rVV10": {"highest_filled": -7.81, "lowest_empty": -4.6}, "HSE06-D3(BJ)": {"highest_filled": -8.55, "lowest_empty": -4.15}}}}, "precursor_on_the_clean_surfaces": {"Mo(110)": {"cell": "1.12 nm², 64 atoms before the gas, 3×3 k-points and 540 eV", "doubts": ["Some of these results are doubtful; see the notes after them."], "whole_molecule": {"held_by": "4 bonds between its Mo and the face's Mo, 10 bonds between its C and the face's Mo and 4 bonds between its O and the face's Mo", "shortest_distances_Å": {"its Mo to the face's Mo": 2.72, "its C to the face's Mo": 2.2, "its O to the face's Mo": 2.12}, "its_most_stretched_bond": "Mo–C, by 48%", "bader_charge_of_the_bound_molecule_e": -2.9, "binding_energy_eV": {"r²SCAN+rVV10": -5.95, "rev-vdW-DF2": -5.33, "optB88-vdW": -4.95, "spread": "1.00 eV (17%)"}, "vibrations": "calculated", "desorption": {"log10_prefactor_per_second_at_250_C": 20.7, "log10_rate_constant_per_second": {"r²SCAN+rVV10": [-52.1, -38.1, -28.7], "rev-vdW-DF2": [-44.7, -32.1, -23.7], "optB88-vdW": [-40.2, -28.5, -20.6], "spread": [11.9, 9.6, 8.1]}}}, "fastest_reaction_by_r²SCAN+rVV10_at_250_C": {"equation": "Mo(cht)(CO)₃ → Mo(cht)(CO)₂* + CO*", "doubts": ["Some of these results are doubtful; see the notes after them."], "sort": "scission of its Mo–CO bond", "lengths_at_its_top_Å": {"Mo–C, parting": 2.58}, "bader_charge_of_the_gas's_atoms_at_its_end_e": -3.26, "barrier_eV": {"r²SCAN+rVV10": 0.34, "rev-vdW-DF2": 0.39, "optB88-vdW": 0.3, "spread": "0.09 eV (26%)"}, "top_eV": {"r²SCAN+rVV10": -5.6, "rev-vdW-DF2": -4.94, "optB88-vdW": -4.64, "spread": "0.96 eV (17%)"}, "reaction_energy_eV": {"r²SCAN+rVV10": -6.26, "rev-vdW-DF2": -5.57, "optB88-vdW": -5.29, "spread": "0.97 eV (15%)"}, "vibrations": "calculated", "log10_prefactor_per_second_at_250_C": 12.4, "notes_on_the_results": {"doubts": ["By r²SCAN+rVV10 at 250 °C its product mostly falls back, so its rate rests on the assumed further step, and would be higher if that is quicker, as when its parts move apart on the metal or one of them desorbs.", "One of its bonds parts where no saddle was located, so its saddle is that of another stage.", "Its reaction energy is that of a lower form of the product, to which no way was calculated."]}}, "log10_rate_of_the_fastest_reaction_per_site_per_second": {"r²SCAN+rVV10": [2.4, 2.0, 1.6], "rev-vdW-DF2": [1.5, 1.2, 1.0], "optB88-vdW": [2.7, 2.2, 1.8], "spread": [1.2, 1.0, 0.8]}, "notes_on_the_results": {"doubts": ["The bound molecule has a bond far longer than in the gas (Mo–C, by 48%), so it's only loosely called whole. Its binding, and the barriers that count from it, are those of a molecule that has already opened or partly come apart."]}}, "TiO₂": {"cell": "1.46 nm², 117 atoms before the gas, 1×1 k-points and 540 eV", "doubts": ["The loss of its triene wasn't among the sorts that were searched, and might be faster than any that is given."], "whole_molecule": {"held_by": "1 bond between its O and the face's Ti", "shortest_distances_Å": {"its O to the face's Ti": 2.25}, "bader_charge_of_the_bound_molecule_e": 0.03, "binding_energy_eV": {"r²SCAN+rVV10": -1.1, "rev-vdW-DF2": -0.88, "optB88-vdW": -1.19, "HSE06-D3(BJ)": -1.25, "ωB97M-V": -1.1, "spread": "0.37 eV (34%)"}, "vibrations": "calculated", "desorption": {"log10_prefactor_per_second_at_250_C": 18.4, "log10_rate_constant_per_second": {"r²SCAN+rVV10": [6.6, 8.9, 10.4], "rev-vdW-DF2": [9.2, 11.0, 12.2], "optB88-vdW": [5.5, 8.0, 9.6], "HSE06-D3(BJ)": [4.8, 7.4, 9.2], "ωB97M-V": [6.7, 8.9, 10.4], "spread": [4.4, 3.6, 3.0]}}}, "fastest_reaction_by_r²SCAN+rVV10_at_250_C": {"equation": "O–H* + Mo(cht)(CO)₃ → O–Mo(CO)₃(cht·H)*", "doubts": ["Some of these results are doubtful; see the notes after them."], "sort": "addition of the face's O–H to its cht ligand and its Mo", "lengths_at_its_top_Å": {"O–H, parting": 1.26, "H–C, forming": 1.33, "Mo–O, forming": 2.16}, "bader_charge_of_the_gas's_atoms_at_its_end_e": 0.65, "barrier_eV": {"r²SCAN+rVV10": 0.73, "rev-vdW-DF2": 0.71, "optB88-vdW": 0.76, "HSE06-D3(BJ)": 0.98, "ωB97M-V": 1.12, "spread": "0.41 eV (56%)"}, "top_eV": {"r²SCAN+rVV10": -0.37, "rev-vdW-DF2": -0.17, "optB88-vdW": -0.43, "HSE06-D3(BJ)": -0.27, "ωB97M-V": 0.02, "spread": "0.45 eV (122%)"}, "reaction_energy_eV": {"r²SCAN+rVV10": -1.0, "rev-vdW-DF2": -0.77, "optB88-vdW": -1.09, "HSE06-D3(BJ)": -1.01, "ωB97M-V": -1.03, "spread": "0.32 eV (32%)"}, "vibrations": "calculated", "log10_prefactor_per_second_at_250_C": 11.8, "notes_on_the_results": {"doubts": ["By r²SCAN+rVV10 at 250 °C its product mostly falls back, so its rate rests on the assumed further step, and would be higher if that is quicker."]}}, "log10_rate_of_the_fastest_reaction_per_site_per_second": {"r²SCAN+rVV10": [-4.7, -6.7, -6.3], "rev-vdW-DF2": [-7.3, -8.9, -8.3], "optB88-vdW": [-3.6, -5.8, -6.1], "HSE06-D3(BJ)": [-4.6, -6.6, -6.2], "spread": [3.7, 3.1, 2.2]}, "other_reactions": [{"equation": "Mo(cht)(CO)₃ → Mo(cht)(CO)₂* + CO", "r²SCAN+rVV10": {"top_eV": 0.5, "reaction_energy_with_the_by_product_in_the_gas_eV": 0.29}}]}}, "co_reactant_on_the_clean_surface": {"Mo(110)": {"cell": "1.12 nm², 64 atoms before the gas, 3×3 k-points and 510 eV", "whole_molecule": {"held_by": "2 bonds between its H and the face's Mo", "shortest_distances_Å": {"its H to the face's Mo": 1.88}, "its_most_stretched_bond": "H–H, by 17%", "bader_charge_of_the_bound_molecule_e": -0.17, "binding_energy_eV": {"r²SCAN+rVV10": -0.5, "rev-vdW-DF2": -0.4, "optB88-vdW": -0.35, "spread": "0.15 eV (30%)"}, "vibrations": "calculated", "desorption": {"log10_prefactor_per_second_at_250_C": 14.5, "log10_rate_constant_per_second": {"r²SCAN+rVV10": [9.2, 10.2, 10.9], "rev-vdW-DF2": [10.3, 11.1, 11.7], "optB88-vdW": [10.9, 11.6, 12.1], "spread": [1.7, 1.4, 1.2]}}}, "fastest_reaction_by_r²SCAN+rVV10_at_250_C": {"equation": "H₂ → H* + H*", "sort": "scission of its H–H bond", "lengths_at_its_top_Å": {"H–H, parting": 1.06}, "bader_charge_of_the_gas's_atoms_at_its_end_e": -0.98, "barrier_eV": {"r²SCAN+rVV10": 0.05, "rev-vdW-DF2": 0.07, "optB88-vdW": 0.08, "spread": "0.03 eV"}, "top_eV": {"r²SCAN+rVV10": -0.45, "rev-vdW-DF2": -0.34, "optB88-vdW": -0.27, "spread": "0.18 eV (40%)"}, "reaction_energy_eV": {"r²SCAN+rVV10": -1.62, "rev-vdW-DF2": -1.41, "optB88-vdW": -1.33, "spread": "0.29 eV (18%)"}, "vibrations": "calculated"}, "log10_rate_of_the_fastest_reaction_per_site_per_second": {"r²SCAN+rVV10": [6.3, 6.2, 6.2], "rev-vdW-DF2": [6.3, 6.2, 6.1], "optB88-vdW": [6.2, 6.2, 6.1], "spread": [0.1, 0.0, 0.1]}}}, "co_reactant_on_what_the_precursor_leaves_at_250_C": {"TiO₂": {"the_fragment": "It's the product of O–H* + Mo(cht)(CO)₃ → O–Mo(CO)₃(cht·H)*. The fragment is taken as given. By r²SCAN+rVV10 at 250 °C and 10 Pa it forms at 10^1.2 s⁻¹ for each site, and falls back at 10^7.9 s⁻¹. ·H₂ marks a ligand that has taken up two hydrogens. An atom that is called the face's may be the fragment's.", "cell": "1.46 nm², 139 atoms before the gas, 1×1 k-points and 540 eV", "whole_molecule": {"held_by": "no bond or hydrogen bond, going by distances", "shortest_distances_Å": {"its H to the face's Ti": 2.64}, "bader_charge_of_the_bound_molecule_e": 0.0, "binding_energy_eV": {"r²SCAN+rVV10": -0.13, "rev-vdW-DF2": -0.09, "optB88-vdW": -0.12, "HSE06-D3(BJ)": -0.13, "ωB97M-V": -0.14, "spread": "0.05 eV (38%)"}, "vibrations": "calculated", "desorption": {"log10_rate_constant_per_second": {"r²SCAN+rVV10": ["at once", "at once", "at once"], "rev-vdW-DF2": ["at once", "at once", "at once"], "optB88-vdW": ["at once", "at once", "at once"], "HSE06-D3(BJ)": ["at once", "at once", "at once"], "ωB97M-V": ["at once", "at once", "at once"]}}}, "fastest_reaction_by_r²SCAN+rVV10_at_250_C": {"equation": "Mo(CO)₃(cht·H)* + H₂ → Mo(CO)₂(cht·H)(H₂)* + CO", "sort": "displacement of the fragment's CO", "lengths_at_its_top_Å": {"Mo–C, parting": 3.15, "Mo–H, forming": 4.58}, "barrier_eV": {"r²SCAN+rVV10": 0.98, "rev-vdW-DF2": 0.96, "optB88-vdW": 0.92, "HSE06-D3(BJ)": 0.89, "ωB97M-V": 0.77, "spread": "0.21 eV (21%)"}, "top_eV": {"r²SCAN+rVV10": 0.84, "rev-vdW-DF2": 0.87, "optB88-vdW": 0.8, "HSE06-D3(BJ)": 0.76, "ωB97M-V": 0.63, "spread": "0.24 eV (29%)"}, "reaction_energy_with_the_by_product_in_the_gas_eV": {"r²SCAN+rVV10": 1.02, "rev-vdW-DF2": 1.05, "optB88-vdW": 1.07, "HSE06-D3(BJ)": 0.92, "ωB97M-V": 0.71, "spread": "0.36 eV (35%)"}, "desorption_barrier_of_the_by_product_eV": {"r²SCAN+rVV10": 0.41, "rev-vdW-DF2": 0.31, "optB88-vdW": 0.38, "HSE06-D3(BJ)": 0.35, "ωB97M-V": 0.35, "spread": "0.10 eV (24%)"}, "vibrations": "calculated", "log10_prefactor_per_second_at_250_C": 17.2, "notes_on_the_results": {"doubts": ["A path with a saddle 0.15 eV lower was passed over, for its poorer product or its other stages."]}}, "log10_rate_of_the_fastest_reaction_per_site_per_second": {"r²SCAN+rVV10": [-5.4, -3.1, -1.7], "rev-vdW-DF2": [-6.0, -3.8, -2.4], "optB88-vdW": [-6.0, -3.7, -2.2], "HSE06-D3(BJ)": [-4.2, -2.3, -1.1], "ωB97M-V": [-1.7, -0.3, 0.6], "spread": [4.3, 3.5, 3.0]}, "other_reactions": [{"equation": "Mo(CO)₃(cht·H)* + H₂ → MoH(CO)₃(cht·H)* + H*, with that H on an atom that held the fragment", "doubts": ["Some of these results are doubtful; see the notes after them."], "r²SCAN+rVV10": {"top_eV": 0.99, "reaction_energy_eV": 0.02}, "notes_on_the_results": {"doubts": ["At 250 °C its product mostly falls back.", "A stretch of its way has no located saddle, and a higher one may lie there."]}}, {"equation": "Mo(CO)₃(cht·H)* + H₂ → MoH(CO)₃* + cht·H₂", "r²SCAN+rVV10": {"top_eV": 1.03, "reaction_energy_with_the_by_product_in_the_gas_eV": 0.91, "the_same_with_the_product_settled_to_a_lower_form_which_the_rates_do_not_use_eV": 0.25}}]}}, "comparison": {"about": "These are calculated steps on ideal slabs, and no forecast of whether or where a film grows, even where the methods agree. A rule that we built on such steps called 22 of 50 published cases of selective deposition rightly (44%), where always saying “no selectivity” gets 25. What follows comes from the same states as the rates above. The precursor's uptake is how often an empty site gains it for at least a second. Where the bound molecule stays that long, every collision is assumed to count, less any that a calculated saddle before that state turns back. Otherwise it's the collisions times the chance of its likeliest reaction that leaves its central atom there. It has a range where a product can fall back or carry that atom off, or where the whole molecule, if it ignored its neighbours, would fill most sites but leaves within a second, as the further step that uses that state up takes a second or no time. Where r²SCAN+rVV10 has a by-product leave within that second, its calculated exit is the further step, and gives no range.", "log10_of_the_precursor's_uptake_on_Mo(110)_over_that_on_TiO₂": {"r²SCAN+rVV10": ["2.1 to 8.9", "3.0 to 10.9", "3.5 to 10.4"], "rev-vdW-DF2": ["4.5 to 11.5", "4.9 to 13.0", "5.2 to 12.4"], "optB88-vdW": ["1.4 to 7.8", "2.4 to 10.0", "3.1 to 10.2"], "spread": [3.7, 3.0, 2.2]}, "at_250_C": "By r²SCAN+rVV10, on Mo(110) the precursor binds by 5.9 eV and stays, and is assumed to be taken up at every collision, which is an upper limit, as any barrier on its way in is left out. On Mo(110) its bound state already has a bond far longer than in the gas, and so is partly reacted. On TiO₂ the precursor is taken up by reacting (O–H* + Mo(cht)(CO)₃ → O–Mo(CO)₃(cht·H)*), at about 10^-7 s⁻¹, or at about 10^1 s⁻¹ if that product, which can fall back, is used up at once. Its calculated uptake is at least tenfold faster on Mo(110) by all 3 methods."}, "run_times": {"about": "Measured hours of all the calculations that this pair draws on, most of which other records share. A card is a GPU.", "programs": ["dft", "dft", "PET-MAD-S 1.6.0", "dft-python", "simple-dftd3 1.7"], "r²SCAN+rVV10": {"core_hours": 1026.43, "card_hours": 0.21}, "rev-vdW-DF2": {"core_hours": 30.99}, "optB88-vdW": {"core_hours": 33.04}, "HSE06-D3(BJ)": {"core_hours": 88.13, "card_hours": 0.03}, "ωB97M-V": {"core_hours": 321.08, "card_hours": 0.02}, "searches, and other runs": {"core_hours": 275.74, "card_hours": 0.2}}}